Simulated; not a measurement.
{"formula": "La3NiRh2In2Sn", "space_group": "Amm2", "property": "relaxed structure and formation energy", "method": {"name": "r²SCAN", "program": "dft", "known_error": "On alloys and other crystals with few anions or none in our tests, it missed measured formation enthalpies by 0.05 eV per atom and volumes by 1.5% on average. Its competing phases and elements may have used one too. Put on one zero, their energies agreed within 0.13 meV per atom in nine of ten, but about one magnetic run in fifty ended in another state."}, "notes": ["A learned potential took the relaxation's first steps, and DFT finished it. No distortion of lower symmetry was looked for, except any that an order of spins or orbitals brings, so the crystal may be unstable against one.", "The values with spin–orbit coupling rest on a further run, with no atom moved. All the others leave it out.", "The hull is built from a list of measured and predicted phases of these elements, in the same method. Most of those were relaxed by a learned potential and then loosely by DFT, which in a few left the potential's cell as it was.", "In our tests the cohesive energies of 22 transition metals missed by 0.4 eV per atom on average, and a compound carries its elements' errors in proportion.", "The states at the Fermi level are averaged over about 0.1 eV.", "A label such as La1 counts that element's sites, in the structure's order.", "Our list of phases has no other structure of this formula, so none was compared.", "r²SCAN puts grey tin, the reference for Sn, about 0.1 eV per atom too far below white tin, the metal (against the real difference in Mehl et al., arXiv:2010.07168). So a metal's formation energy can be about 0.1 eV too high for each Sn atom, as our fit to measured intermetallics also finds, with a wide scatter. That changes its energy above the hull only where elemental Sn is a competing phase."], "values": {"formation_energy_eV_per_atom": -0.766, "energy_above_hull_meV_per_atom": 4, "cohesive_energy_eV_per_atom": 4.7, "band_gap_eV": 0.0, "states_at_fermi_level_per_eV_per_atom": 0.61, "unenhanced_sommerfeld_coefficient_mJ_per_K2_per_mol_of_atoms": 1.43, "density_g_per_cm3": 8.35, "volume_Å3_per_atom": 22.74, "magnetic_order": "none", "formation_energy_with_spin_orbit_eV_per_atom": -0.767, "band_gap_with_spin_orbit_eV": 0.0, "states_at_fermi_level_with_spin_orbit_per_eV_per_atom": 0.6, "dimensions_of_bonding": 3, "is_polar": true, "nearest_neighbours_Å": {"Ni–Sn": 2.7, "Ni–In": 2.78, "Rh–Sn": 2.9, "La–Rh": 3.05}, "neighbours": {"La1": "4 Rh at 3.06 Å, 1 Ni at 3.18 Å, 2 Sn at 3.34 Å, 4 In at 3.44 Å and 4 La (2 at 3.87 and 2 at 3.94 Å)", "La2": "4 Rh (2 at 3.05 and 2 at 3.13 Å), 1 Ni at 3.09 Å, 4 In (2 at 3.34 and 2 at 3.43 Å), 2 Sn at 3.42 Å and 4 La (1 at 3.87, 2 at 3.91 and 1 at 3.94 Å)", "Ni": "2 Sn at 2.70 Å, 4 In at 2.78 Å and 3 La (2 at 3.09 and 1 at 3.18 Å)", "Rh": "1 Sn at 2.90 Å, 2 In at 2.93 and 2.95 Å and 6 La (2 at 3.05, 2 at 3.06 and 2 at 3.13 Å)", "In": "2 Ni at 2.78 Å, 2 Rh at 2.93 and 2.95 Å, 1 Sn at 3.07 Å, 1 In at 3.10 Å and 6 La (2 at 3.34, 2 at 3.43 and 2 at 3.44 Å)", "Sn": "2 Ni at 2.70 Å, 2 Rh at 2.90 Å, 2 In at 3.07 Å and 6 La (2 at 3.34 and 4 at 3.42 Å)"}, "lowest_mixture_of_other_formulas": [{"formula": "LaRhIn", "space_group": "Pnma", "share_of_atoms": 0.444, "formation_energy_eV_per_atom": -0.824, "structure_is_by_analogy": true}, {"formula": "La3NiRh2Sn3", "space_group": "P-62m", "share_of_atoms": 0.333, "formation_energy_eV_per_atom": -0.849, "structure_is_from": "OQMD"}, {"formula": "LaNiIn", "space_group": "C2/m", "share_of_atoms": 0.222, "formation_energy_eV_per_atom": -0.543, "structure_is_from": "OQMD"}], "energy_above_that_mixture_meV_per_atom": 4}, "structure": {"cell": {"a": 4.199, "b": 13.018, "c": 7.489}, "sites": [["La", "2a", 0, 0, 0], ["La", "4d", 0, 0.2066, 0.3725], ["Ni", "2a", 0, 0, 0.5751], ["Rh", "4e", 0.5, 0.1641, 0.0856], ["In", "4e", 0.5, 0.1192, 0.7016], ["Sn", "2b", 0.5, 0, 0.3474]], "relaxed_in": "r²SCAN", "before_relaxation": {"source": "a calculated one from the Open Quantum Materials Database", "space_group": "Amm2", "cell": {"a": 4.184, "b": 13.123, "c": 7.561}, "sites": [["La", "2a", 0, 0, 0], ["La", "4d", 0, 0.2054, 0.3756], ["Ni", "2a", 0, 0, 0.5773], ["Rh", "4e", 0.5, 0.1642, 0.0875], ["In", "4e", 0.5, 0.1206, 0.7044], ["Sn", "2b", 0.5, 0, 0.3469]]}}, "notes_on_the_results": {"notes": ["The formation energy is relative to double hcp La, ferromagnetic fcc Ni, fcc Rh, tetragonal In and grey Sn.", "No lower state came from starting with parallel or opposed spins."]}, "run_times": {"relaxation_and_ground_state": ["The learned potential PET-OMat, first guess at the structure, which DFT may not use (9 atoms): 6 s on 4 vCPUs (AMD EPYC).", "r²SCAN single point, 10 runs (9 atoms): from 17 s (150 k-points, light settings) to 55 s (480 k-points) on 4 vCPUs (AMD EPYC), summing to 5.0 min.", "r²SCAN single point, 5 runs (18 atoms, spin-polarised, light settings): from 23 s (75 k-points) to 61 s (144 k-points) on 16 vCPUs (AMD EPYC), summing to 3.4 min.", "r²SCAN relaxation (9 atoms, 180 k-points, 6 steps): 22 s on 16 vCPUs (AMD EPYC).", "r²SCAN single point with band energies (9 atoms, 224 k-points, bands at 197 k-points): 22 s on 16 vCPUs (AMD EPYC).", "r²SCAN single point with density of states (9 atoms, 96 k-points, 768-point k-mesh for the density of states): 16 s on 16 vCPUs (AMD EPYC).", "r²SCAN+SOC single point with density of states (9 atoms, 96 k-points, 768-point k-mesh for the density of states): 74 s on 16 vCPUs (AMD EPYC).", "Together these used 1.8 vCPU-hours."]}}